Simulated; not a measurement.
{"formula": "AgFe2I6Cl2", "space_group": "P-3", "property": "Bader charges", "method": {"name": "r²SCAN+U+rVV10 (U = 2.5 eV on Fe), with Bader's analysis of the density", "program": "our DFT code", "known_error": "In our tests on over 100 crystals, our DFT code's and VASP's mean charges of an element differed by 0.01 e in the median, and by about 0.3 e at most, in perchlorates, where our DFT code's match a calculation with all the electrons."}, "notes": ["A Bader charge is not an oxidation state: in a salt it's usually smaller, and in an alloy it also counts how the atoms share the space.", "Our own script averages the atoms' charges, and gives any maximum of the density on a bond between two like atoms of a non-metal or metalloid to those atoms.", "Electrons between the atoms, as in an electride, count as an atom's unless the density has a maximum there.", "The values leave out spin–orbit coupling.", "The remaining notes are on the crystal's structure and ground state.", "r²SCAN+U+rVV10 can choose the wrong magnetic order, or give one to a crystal that really has none."], "caution": "The crystal's structure or ground state is in some doubt; see the notes after the results.", "values": {"mean_charges_e": {"Ag": 0.45, "Fe": 1.26, "I": -0.31, "Cl": -0.55}, "mean_basin_volumes_Å3": {"Ag": 19.4, "Fe": 13.5, "I": 44.3, "Cl": 35.4}}, "structure": {"cell": {"a": 7.066, "c": 9.573}, "sites": [["Ag", "1a", 0, 0, 0], ["Fe", "2d", "1/3", "2/3", 0.2722], ["I", "6g", 0.0137, 0.3399, 0.8173], ["Cl", "2d", "1/3", "2/3", 0.4968]], "relaxed_in": "r²SCAN+U+rVV10 (U = 2.5 eV on Fe)", "starting_structure": "a calculated one from the Alexandria database"}, "ground_state": {"method": "r²SCAN+U+rVV10", "program": "our DFT code", "energy_above_hull_meV_per_atom": 170, "magnetic_order": "ferromagnetic", "kind_of_order_is_decided_in_this_method": false}, "notes_on_the_results": {"notes": ["The basins leave out 7% of the cell, where the density is under 0.001 electrons per bohr³.", "The remaining notes are on the crystal's structure and ground state.", "The magnetic order is undecided, since the lowest states are too close to rank with confidence.", "The Fe ions lie on a symmetry axis and, by a rough count from the net moment, may have their d level partly filled. Uniform strains that split it led to no clearly lower state, but no run started from a Jahn–Teller distortion that alternates from ion to ion. So r²SCAN+U+rVV10 could have missed a gap that needs such a distortion, or an order of the orbitals or charges.", "The ground state's Fermi level lies about 0.2 eV below a gap of about 1.0 eV, with 1 hole between them for every 11 atoms.", "The crystal comes out as a metal with its U, which suits insulators: a U favours moments, and an order of charges or orbitals that would open a gap can be missed."]}, "run_times": {"this_property": ["Our DFT code, r²SCAN+U+rVV10 single point with Bader charges (11 atoms, 294 k-points, spin-polarised): 54 s on 16 vCPUs (Intel Xeon)."]}}